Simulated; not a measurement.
{"formula": "C4H8Cl2CoO2", "space_group": "C2/c", "property": "relaxed structure and formation energy", "method": {"name": "r²SCAN+rVV10", "program": "dft", "known_error": "On molecular and organic crystals with hydrogen in our tests, none with a Hubbard U, it put 14 formation energies 0.1 eV per atom below their measured enthalpies, and made volumes 5% too small, on average. Its competing phases and elements may have used one too. Put on one zero, their energies agreed within 0.13 meV per atom in nine of ten, but about one magnetic run in fifty ended in another state."}, "notes": ["The hull is built from a list of measured and predicted phases of these elements, in the same method. Most of those were relaxed by a learned potential and then loosely by DFT, which in a few left the potential's cell as it was.", "In our tests the cohesive energies of 22 transition metals missed by 0.4 eV per atom on average, and a compound carries its elements' errors in proportion.", "The formation energy leaves out zero-point energy, which matters with so much hydrogen.", "An organic compound can lie far above the hull and still keep, since its bonds change only over high barriers.", "The groups are judged by their atoms' distances, and leave out bonds to metals.", "A label such as H1 counts that element's sites, in the structure's order.", "Our list of phases has no other structure of this formula, so none was compared.", "Without a U, the gap in r²SCAN+rVV10 of a compound with moments on an open d shell can be several times too narrow.", "r²SCAN+rVV10 can choose the wrong magnetic order, or give one to a crystal that really has none."], "caution": "Some of these results are doubtful; see the notes after them.", "structure": {"cell": {"a": 8.14, "b": 13.801, "c": 6.37, "beta": 103.77}, "sites": [["Co", "4e", 0, 0.0543, 0.25], ["H", "8f", 0.0495, 0.2467, 0.0378], ["H", "8f", 0.1128, 0.2165, 0.695], ["H", "8f", 0.1267, 0.3922, 0.6164], ["H", "8f", 0.1461, 0.3663, 0.3495], ["C", "8f", 0.0866, 0.2425, 0.5282], ["C", "8f", 0.1697, 0.3389, 0.5154], ["O", "8f", 0.1504, 0.1712, 0.4025], ["Cl", "8f", 0.1772, 0.0589, 0.9861]], "relaxed_in": "r²SCAN+rVV10", "before_relaxation": {"source": "a measured one from the Crystallography Open Database", "space_group": "C2/c", "cell": {"a": 8.285, "b": 13.867, "c": 6.488, "beta": 103.7}, "sites": [["Co", "4e", 0, 0.0538, 0.25], ["H", "8f", 0.034, 0.2506, 0.037], ["H", "8f", 0.118, 0.2227, 0.675], ["H", "8f", 0.141, 0.3831, 0.607], ["H", "8f", 0.146, 0.3607, 0.371], ["C", "8f", 0.0899, 0.2433, 0.5291], ["C", "8f", 0.1719, 0.3383, 0.5181], ["O", "8f", 0.1503, 0.172, 0.4033], ["Cl", "8f", 0.1736, 0.0588, 0.9869]]}}, "values": {"formation_energy_eV_per_atom": -0.48, "energy_above_hull_meV_per_atom": 171, "cohesive_energy_eV_per_atom": 4.18, "band_gap_eV": 1.63, "gap_is_direct": false, "least_direct_gap_eV": 1.68, "density_g_per_cm3": 2.08, "volume_Å3_per_atom": 10.22, "magnetic_order": "ferromagnetic", "kind_of_order_is_decided_in_this_method": false, "net_moment_μB_per_formula_unit": 3.0, "covalent_groups_of_non_metals_per_formula_unit": {"C4H8O2": 1}, "dimensions_of_bonding": 3, "is_polar": false, "nearest_neighbours_Å": {"H–C": 1.09, "C–O": 1.44, "Co–O": 2.12, "Co–Cl": 2.4}, "neighbours": {"Co": "2 O at 2.12 Å (81° apart) and 4 Cl (2 at 2.40 and 2 at 2.46 Å) [CoO₂Cl₄ octahedron, angles 81 to 99°]", "H1, H2, H3 and H4": "1 C at 1.09 to 1.10 Å", "C1 and C2": "2 H at 1.09 to 1.10 Å (109 to 110° apart), 1 O at 1.44 Å and 1 C at 1.50 Å (O–C–C 109 to 110°)", "O": "2 C at 1.44 Å (110° apart) and 1 Co at 2.12 Å", "Cl": "2 Co at 2.40 and 2.46 Å (93° apart)"}, "shortest_distances_of_other_pairs_Å": {"Co–Co": 3.52}, "lowest_mixture_of_other_formulas": [{"formula": "CH4", "space_group": "I-43m", "share_of_atoms": 0.294, "formation_energy_eV_per_atom": -0.258, "structure_is_from": "the Materials Project"}, {"formula": "CoCl2·H2O", "space_group": "P2_1/c", "share_of_atoms": 0.282, "formation_energy_eV_per_atom": -1.086}, {"formula": "CoCl2·6H2O", "space_group": "C2/m", "share_of_atoms": 0.247, "formation_energy_eV_per_atom": -1.086, "structure_is_from": "the Materials Project"}, {"formula": "C", "share_of_atoms": 0.176}], "energy_above_that_mixture_meV_per_atom": 171}, "measured": ["Measured at an unlisted temperature: a = 8.285 Å, b = 13.867 Å, c = 6.488 Å and β = 103.70° (Journal of the American Chemical Society, 2009; COD 4104417). The relaxed volume is 4.0% smaller. In the measured cell, the relaxed fractional coordinates put every atom but H within 0.04 Å of its measured place, and every H within 0.20 Å. A measured place of H is often rough, above all where it was found with X-rays, which hardly see H and put it too near the atom that it is bonded to.", "Measured: volume 10.65 Å³/atom (293 K, diffraction)."], "notes_on_the_results": {"notes": ["DFT reaches this structure both by itself and after a learned potential has taken the relaxation's first steps. No distortion of lower symmetry was looked for, except any that an order of spins or orbitals brings, so the crystal may be unstable against one.", "The lowest orders that were compared lie within 1 meV per magnetic atom of each other, so in this method the crystal would order only below about 10 K, if at all, unless other pairs of spins couple more strongly.", "Through its 2 O and 4 Cl, Co shares edges with 2 Co. That count leaves out C.", "The formation energy is relative to ferromagnetic fcc Co (lower in r²SCAN+rVV10 than its usual form), H₂ molecules, graphite, O₂ molecules and Cl₂ molecules.", "The magnetic order is undecided, since the lowest states are too close to rank with confidence.", "The band gap is indirect, from the zone-boundary point k = (0.5, 0.5, −0.5) to Γ. Both edges of the gap belong to the minority spin. The least direct gap within one spin lies at a point near k = (0, 0.93, 0.11). Here k is in the reciprocal axes of the conventional cell."]}, "run_times": {"relaxation_and_ground_state": ["The learned potential PET-OMat, first guess at the structure, which DFT may not use (34 atoms): 13 s on 4 vCPUs (AMD EPYC).", "r²SCAN+rVV10 single point, 19 runs: from 5 s (34 atoms, 30 k-points, light settings) to 86 s (68 atoms, 80 k-points, spin-polarised) on 16 vCPUs (AMD EPYC), summing to 6.1 min.", "r²SCAN+rVV10 relaxation, 3 runs (34 atoms, spin-polarised): from 11 s (30 k-points, 2 steps) to 20 s (24 k-points, 9 steps) on 16 vCPUs (AMD EPYC), summing to 50 s.", "r²SCAN+rVV10 single point with band energies, 2 runs (34 atoms, 160 k-points, spin-polarised): 37 s (bands at 80 k-points) and 37 s (bands at 47 k-points) on 16 vCPUs (AMD EPYC).", "Together these used 2.2 vCPU-hours."]}}